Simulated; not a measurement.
{"property": "adsorption energy", "adsorbate": "In(iPr-fmd)3", "adsorbate_name": "tris(N,N'-diisopropylformamidinato)indium", "adsorbate_formula": "C21H45InN6", "surface": "bare Cu(111)", "series": ["Adsorption of compounds of In on bare Cu(111), changing the ligands"], "definition": "The energy of the slab with one adsorbate, less those of the relaxed clean slab and the free adsorbate, so that a negative one means binding. It has no zero-point, thermal or spin–orbit term.", "method": "Plane-wave PAW DFT, with a dipole correction and Gaussian smearing of 0.2 eV, extrapolated to none. r²SCAN+rVV10 relaxed the slabs at a cutoff of 570 eV with a shifted 2×2 mesh, and their energies are single points with a shifted 3×3 mesh. rev-vdW-DF2 and vdW-DF2 each relaxed the lowest structure and its references again, with no search of its own (so a looser form may be lower in it) and with the slab scaled to its own lattice, at 510 eV (570 for vdW-DF2). The free adsorbate is in a box, at Γ with 0.01 eV of smearing, relaxed from a conformer that the learned potential OrbMol chose. The DFT code's cutoffs are the middle of a smooth edge, and its single points have its search for lower electronic states. The slab's runs have no spin.", "slab": "The slab was cut from the bulk crystal, with 4 atomic layers. The lowest 2 are held at the bulk's places. Its pattern was then repeated in a wider cell. Its cell has 108 Cu, and one adsorbate on one side, which is 0.67 per nm².", "search": "The learned potential PET-MAD with D3 and another learned potential proposed poses from 240 starts and 48 further moves. DFT took a few steps in 10 trials, and went on to relax 4. The search was for the whole molecule, and didn't look for its reactions, whose products may lie much lower. Starts were put in contact, so a barrier may lie between the gas and a structure here.", "known_errors": "Against 16 measured energies of NH₃ and small organic molecules on Cu, Ag, Au and Pt, r²SCAN+rVV10 failed our check. It missed them by 0.22 eV on average (31% of their mean), always binding too strongly, and changes between like cases by 0.22 eV (42%). The other methods' errors in the energies were 11% in rev-vdW-DF2, 34% in vdW-DF2 and 55% in RPBE (4 cases). None of those adsorbates had In. Against the RPA on its own structures, on Cu, Ru, Mo and TiN, r²SCAN+rVV10 bound molecules more strongly by 0.42 eV on average (44%, in 38 cases), and atoms and radicals by 0.45 eV (12%, in 17). rev-vdW-DF2 did so by 21% and 13%. In 70 random cases, two searches that were at least as thorough as this one differed by over 0.05 eV in five (by up to 1.2 eV, or about 50%), and in a sixth only one of them found a minimum with the molecule whole. So a lower structure is missed in a few per cent or more. In 25 cases, 1.3 to 2 times the area moved the energy by 0.02 eV on average (1%), and 0.19 at most. On ten metallic faces two more held layers moved CO's and O's energies by 0.06 eV on average (2%), and by 0.13 at most.", "adsorption_energy_eV": {"r²SCAN+rVV10": -1.6, "rev-vdW-DF2": -1.17, "vdW-DF2": -0.93}, "agreement": "The 3 functionals agree on the sign. They span 0.67 eV, or 42% of r²SCAN+rVV10's value.", "log10_of_the_desorption_rate_per_s": {"about": "Only an estimate, which takes the binding energy for the barrier. Its prefactor of 1e16 per second is assumed, and could be off by two or three powers of ten. Each 0.1 eV of error in the energy is about another, and r²SCAN+rVV10 mostly binds too strongly, so the true rate is probably higher, and may lie outside the range. A reaction may come first.", "150 °C": {"r²SCAN+rVV10": -3, "range_over_the_functionals": [-3, 5]}, "300 °C": {"r²SCAN+rVV10": 2, "range_over_the_functionals": [2, 8]}}, "in_r²SCAN+rVV10": {"geometry": {"about": "A bond here is a distance within 0.4 Å of the sum of two covalent radii, or 0.3 Å with H.", "binding": "1 of its H is bonded to 1 Cu of the surface.", "bonds_to_the_surface": {"adsorbate H (which had bonds to 1 C) to surface Cu": {"ang": [1.93], "bond_index_ICOBI": [0.05]}}, "height_of_its_lowest_C_over_the_outermost_Cu_ang": 3.01, "its_most_changed_bonds_free_and_adsorbed_ang": {"C–H": [[1.101, 1.138], [1.101, 1.138], [1.098, 1.105], [1.091, 1.095]], "In–N": [[2.264, 2.295], [2.265, 2.295], [2.27, 2.298], [2.249, 2.262]], "C–C": [[1.527, 1.515], [1.528, 1.516], [1.529, 1.522], [1.527, 1.52]]}, "largest_move_in_the_slab_but_for_H_ang": {"Cu": 0.03}, "shortest_distance_to_its_periodic_images_ang": 3.45}, "parts_of_the_energy_eV": {"straining_the_slab": 0.01, "straining_the_adsorbate": 0.43, "between_its_periodic_images_without_the_slab": -0.08, "joining_the_two_in_those_shapes": -1.96}, "rVV10's_term_within_the_whole_eV": -1.28, "bader_charges_e": {"net_on_the_adsorbate's_atoms": -0.01, "at_its_closest_bonds_before_and_after": {"adsorbate H (which had bonds to 1 C)": [-0.04, -0.07], "surface Cu": [-0.03, 0.01]}}, "dipole_of_the_free_adsorbate_debye": 0.36, "work_function_clean_and_covered_eV": [4.94, 4.01], "d_band_centre_of_the_clean_site_from_the_fermi_level_eV": {"Cu": -2.6}, "other_relaxed_structures": [{"binding": "Its H is near enough to the surface's Cu for a long or partial bond.", "closest_bonds": ["adsorbate H (which had bonds to 1 C) to surface Cu, 2.00 Å"], "energy_from_the_same_zero_eV": -1.58}, {"binding": "Its H is near enough to the surface's Cu for a long or partial bond.", "closest_bonds": ["adsorbate H (which had bonds to 1 C) to surface Cu, 2.02 Å"], "energy_from_the_same_zero_eV": -1.53}], "structure": {"about": "In Å, from the slab's nearest atom, with z along the outward normal.", "cell_ang": [[13.081, 0.0, 0.0], [-6.541, 11.329, 0.0], [0.0, 0.0, 30.0]], "adsorbate": ["In -2.28 -2.43 4.90", "C -1.45 0.87 7.01", "C -0.89 -0.46 7.50", "C 0.60 -0.57 7.23", "N -1.60 -1.56 6.87", "C -2.46 -2.29 7.55", "N -3.25 -3.10 6.87", "C -3.98 -4.14 7.56", "C -3.34 -5.50 7.31", "C -5.45 -4.14 7.13", "H -0.92 1.71 7.46", "H -1.35 0.94 5.92", "H -2.51 0.96 7.25", "H -1.06 -0.52 8.59", "H 1.15 0.26 7.68", "H 1.00 -1.51 7.62", "H 0.78 -0.56 6.16", "H -2.51 -2.23 8.65", "H -3.94 -3.94 8.64", "H -3.88 -6.30 7.83", "H -3.34 -5.72 6.24", "H -2.30 -5.51 7.65", "H -5.52 -4.34 6.07", "H -5.91 -3.17 7.33", "H -6.01 -4.91 7.67", "C -5.52 -0.42 5.16", "C -4.72 -0.06 3.91", "C -4.68 1.45 3.72", "N -3.41 -0.67 4.02", "C -2.34 -0.20 3.43", "N -1.21 -0.87 3.60", "C 0.02 -0.40 3.02", "C 1.12 -1.42 3.24", "C 0.43 1.00 3.46", "H -5.07 0.05 6.04", "H -6.55 -0.09 5.07", "H -5.52 -1.50 5.32", "H -5.24 -0.49 3.04", "H -4.12 1.93 4.53", "H -4.23 1.74 2.77", "H -5.70 1.85 3.71", "H -2.36 0.72 2.83", "H -0.13 -0.34 1.89", "H 0.81 -2.40 2.86", "H 2.03 -1.12 2.72", "H 1.34 -1.51 4.30", "H 1.33 1.31 2.92", "H 0.65 1.01 4.53", "H -0.35 1.74 3.26", "C -5.50 -3.63 3.13", "C -4.38 -4.64 3.01", "C -4.83 -6.03 3.45", "N -3.21 -4.14 3.68", "C -2.12 -4.87 3.82", "N -1.11 -4.31 4.46", "C 0.06 -5.11 4.81", "C 0.84 -4.38 5.89", "C 0.92 -5.43 3.59", "H -5.79 -3.50 4.17", "H -6.38 -3.95 2.57", "H -5.18 -2.66 2.74", "H -4.15 -4.72 1.90", "H -5.71 -6.33 2.88", "H -4.06 -6.79 3.27", "H -5.08 -6.03 4.51", "H -2.05 -5.89 3.44", "H -0.29 -6.07 5.23", "H 1.70 -4.98 6.21", "H 0.21 -4.17 6.75", "H 1.21 -3.43 5.50", "H 0.35 -5.94 2.82", "H 1.33 -4.51 3.16", "H 1.76 -6.08 3.87"], "nearest_atoms_of_the_slab": ["Cu 0.00 0.00 0.00", "Cu -4.35 -5.04 0.00", "Cu -6.55 -3.78 -0.01", "Cu 2.19 -1.26 -0.01", "Cu -4.36 2.52 0.01", "Cu -4.36 -2.50 -0.01", "Cu -2.19 1.26 0.00", "Cu -2.17 -3.77 0.01", "Cu 0.01 -2.53 -0.01", "Cu -2.19 -1.26 0.01", "Cu 0.00 -5.04 0.01", "Cu -6.54 -6.30 0.00", "Cu 2.19 1.26 0.00", "Cu -2.17 -6.30 0.00", "Cu -4.36 0.00 0.01", "Cu 0.00 -7.56 0.01", "Cu 2.19 -3.78 0.00", "Cu -6.54 -1.25 0.01", "Cu 0.00 2.52 0.00", "Cu -4.35 -7.56 0.00", "Cu 2.19 -6.30 0.01", "Cu -6.54 1.26 0.01", "Cu -8.72 -5.04 0.01", "Cu 4.37 0.00 0.01", "Cu -8.72 -2.52 0.01"]}}, "as_the_other_functionals_relaxed_it": {"rev-vdW-DF2": {"lattice_longer_by_percent": 1.3, "binding": "Its H is near enough to the surface's Cu for a long or partial bond.", "distance_from_its_H_to_Cu_ang": 2.02}, "vdW-DF2": {"lattice_longer_by_percent": 5.4, "binding": "Its H is near enough to the surface's Cu for a long or partial bond.", "distance_from_its_H_to_Cu_ang": 2.24}}, "orbital_levels_from_the_vacuum_eV": {"about": "An empty level within 1.2 eV of the vacuum is left out.", "r²SCAN+rVV10": {"free_adsorbate": {"highest_filled": -4.72}}}, "runs_below": "They are those on the slab with its adsorbate, and any that ran out of memory. The references' had like inputs, and are left out with their warnings. The first steps were stopped after six on purpose, which the DFT code can call a failure.", "run_times": ["relaxations with a learned potential, and not DFT (181 atoms): 78 s on one shared H100.", "search for poses with the learned potential PET-MAD-S 1.6.0 and D3 (181 atoms): 4,179 s on 32 vCPUs (AMD EPYC).", "r²SCAN+rVV10 first steps from several poses in the DFT code, 3 runs (181 atoms): 1,725 to 4,620 s each on 8 vCPUs (AMD EPYC).", "r²SCAN+rVV10 relaxation, 4 runs (181 atoms): 215 to 927 s each on 8 vCPUs (AMD EPYC).", "r²SCAN+rVV10 single point, 4 runs (181 atoms): 341 to 590 s each on 32 vCPUs (AMD EPYC, Intel Xeon).", "run in the DFT code that needed more memory, 3 runs: 31 to 65 s each on 8 vCPUs (AMD EPYC).", "rev-vdW-DF2 relaxation (181 atoms): 563 s on 8 vCPUs (AMD EPYC).", "rev-vdW-DF2 single point (181 atoms): 92 s on 32 vCPUs (AMD EPYC).", "vdW-DF2 relaxation (181 atoms): 536 s on 16 vCPUs (AMD EPYC).", "vdW-DF2 single point (181 atoms): 182 s on 32 vCPUs (AMD EPYC)."]}